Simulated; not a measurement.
{"formula": "PtInSb", "space_group": "P4/nmm", "property": "band gap", "method": {"name": "HSE06, without phonons or spin–orbit coupling, but for the values that name the coupling", "program": "dft", "known_error": "In our tests HSE06 closed several narrow gaps, of up to 0.3 eV, and an optical one of 0.75 eV. A zero can also be false where the real crystal has a lower symmetry."}, "values": {"band_gap_eV": 0.0, "band_gap_with_spin_orbit_eV": 0.0}, "structure": {"origin_choice": 2, "cell": {"a": 4.602, "c": 6.433}, "sites": [["Pt", "2c", 0.25, 0.25, 0.2518], ["In", "2a", 0.75, 0.25, 0], ["Sb", "2b", 0.75, 0.25, 0.5]], "relaxed_in": "r²SCAN", "starting_structure": "a calculated one from the Alexandria database"}, "ground_state": {"method": "r²SCAN", "program": "dft", "energy_above_hull_meV_per_atom": 138, "band_gap_eV": 0.0, "band_gap_with_spin_orbit_eV": 0.0, "magnetic_order": "none"}, "notes_on_the_results": {"notes": ["When HSE06 is made self-consistent with spin–orbit coupling, there is still no gap."]}, "run_times": {"this_property": ["HSE06 single point with band energies (6 atoms, 108 k-points, bands at 7 k-points): 22 s on 16 vCPUs (Intel Xeon).", "r²SCAN+SOC single point with band energies (6 atoms, 245 k-points, with a search for the band edges over many further k-points): 13 s on 16 vCPUs (Intel Xeon).", "HSE06+SOC single point with band energies (6 atoms, 108 k-points, bands at 2 k-points): 3.7 min on 16 vCPUs (Intel Xeon).", "Together these used 69 vCPU-minutes."]}}